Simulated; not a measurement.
{"formula": "K4Ru2OCl10", "space_group": "I4/mmm", "property": "shifts of the vibrations at Γ with pressure", "method": {"name": "harmonic modes at Γ, from force constants by displacements in r²SCAN+rVV10, in cells with 2% less and more volume, with the shape and atoms relaxed", "program": "The DFT code, with our own scripts for the modes and their slopes", "known_error": "In our tests on 14 insulators without moments, half of 62 measured slopes, all under 10 cm⁻¹ per GPa, were met within 0.4, and nine in ten within 1.1."}, "notes": ["A Grüneisen parameter is −d ln ν/d ln V, and a slope is that times the frequency over the bulk modulus, both at zero pressure and 0 K.", "In our tests, two codes' Grüneisen parameters differed by up to 0.15 for lines above 170 cm⁻¹, and mostly by up to 0.4 for those from 90 to 150, and none under 90 was compared. For a line near 90 cm⁻¹ that pressure softens fast, they were −5.9 and −4.4.", "Polar modes are taken at their transverse frequencies."], "caution": "The crystal's structure or ground state is in some doubt; see the notes after the results.", "structure": {"cell": {"a": 7.055, "c": 16.827}, "sites": [["K", "4c", 0, 0.5, 0], ["K", "4d", 0, 0.5, 0.25], ["Ru", "4e", 0, 0, 0.1059], ["O", "2a", 0, 0, 0], ["Cl", "4e", 0, 0, 0.2436], ["Cl", "16m", 0.2381, 0.2381, 0.114]], "relaxed_in": "r²SCAN+rVV10", "starting_structure": "a calculated one from the Materials Project"}, "values": {"highest_mode_slope_cm-1_per_GPa": 9.3, "highest_mode_gruneisen_parameter": 0.2, "least_gruneisen_parameter_of_modes_from_50_cm-1": 0.0, "modes": [{"frequency_cm-1": 52, "symmetry": "Eg", "allowed_in": "Raman", "gruneisen_parameter": 3.0, "slope_cm-1_per_GPa": 7.5, "kinetic_energy_and_motion": "Cl 84%"}, {"frequency_cm-1": 68, "symmetry": "Eu", "allowed_in": "infrared", "gruneisen_parameter": 4.3, "slope_cm-1_per_GPa": 14.2, "kinetic_energy_and_motion": "K 90%"}, {"frequency_cm-1": 71, "symmetry": "Eg", "allowed_in": "Raman", "gruneisen_parameter": 2.5, "slope_cm-1_per_GPa": 8.7, "kinetic_energy_and_motion": "K 68%, Ru 16%, Cl 16%"}, {"frequency_cm-1": 79, "symmetry": "Eu", "allowed_in": "infrared", "gruneisen_parameter": 1.6, "slope_cm-1_per_GPa": 6.0, "kinetic_energy_and_motion": "Cl 63%, K 36%"}, {"frequency_cm-1": 85, "symmetry": "A1u", "allowed_in": "neither Raman nor infrared", "gruneisen_parameter": 2.3, "slope_cm-1_per_GPa": 9.4, "kinetic_energy_and_motion": "Cl 100%"}, {"frequency_cm-1": 88, "symmetry": "A2g", "allowed_in": "neither Raman nor infrared", "gruneisen_parameter": 2.1, "slope_cm-1_per_GPa": 9.0, "kinetic_energy_and_motion": "Cl 100%"}, {"frequency_cm-1": 90, "symmetry": "B1g", "allowed_in": "Raman", "gruneisen_parameter": 2.5, "slope_cm-1_per_GPa": 11.0, "kinetic_energy_and_motion": "K 99%"}, {"frequency_cm-1": 92, "symmetry": "Eg", "allowed_in": "Raman", "gruneisen_parameter": 1.6, "slope_cm-1_per_GPa": 7.1, "kinetic_energy_and_motion": "Cl 56%, K 25%, Ru 19%"}, {"frequency_cm-1": 97, "symmetry": "A2u", "allowed_in": "infrared", "gruneisen_parameter": 2.5, "slope_cm-1_per_GPa": 11.6, "kinetic_energy_and_motion": "K 80%"}, {"frequency_cm-1": 108, "symmetry": "Eu", "allowed_in": "infrared", "gruneisen_parameter": 1.0, "slope_cm-1_per_GPa": 5.2, "kinetic_energy_and_motion": "K 61%, Cl 25%"}, {"frequency_cm-1": 111, "symmetry": "B2u", "allowed_in": "neither Raman nor infrared", "gruneisen_parameter": 1.0, "slope_cm-1_per_GPa": 5.3, "kinetic_energy_and_motion": "K 78%, Cl 22%"}, {"frequency_cm-1": 127, "symmetry": "Eu", "allowed_in": "infrared", "gruneisen_parameter": 1.7, "slope_cm-1_per_GPa": 10.3, "kinetic_energy_and_motion": "K 63%, Cl 35%"}, {"frequency_cm-1": 135, "symmetry": "B1u", "allowed_in": "neither Raman nor infrared", "gruneisen_parameter": 0.8, "slope_cm-1_per_GPa": 5.3, "kinetic_energy_and_motion": "Cl 100%"}, {"frequency_cm-1": 144, "symmetry": "A2u", "allowed_in": "infrared", "gruneisen_parameter": 1.3, "slope_cm-1_per_GPa": 8.9, "kinetic_energy_and_motion": "K 87%"}, {"frequency_cm-1": 152, "symmetry": "A1g", "allowed_in": "Raman", "gruneisen_parameter": 0.9, "slope_cm-1_per_GPa": 6.4, "kinetic_energy_and_motion": "Cl 94%"}, {"frequency_cm-1": 156, "symmetry": "B2g", "allowed_in": "Raman", "gruneisen_parameter": 0.7, "slope_cm-1_per_GPa": 4.9, "kinetic_energy_and_motion": "Cl 100%"}, {"frequency_cm-1": 171, "symmetry": "Eg", "allowed_in": "Raman", "gruneisen_parameter": 0.97, "slope_cm-1_per_GPa": 8.0, "kinetic_energy_and_motion": "Cl 96%"}, {"frequency_cm-1": 177, "symmetry": "Eu", "allowed_in": "infrared", "gruneisen_parameter": 1.05, "slope_cm-1_per_GPa": 8.9, "kinetic_energy_and_motion": "Cl 77%, K 23%"}, {"frequency_cm-1": 179, "symmetry": "B1g", "allowed_in": "Raman", "gruneisen_parameter": 1.01, "slope_cm-1_per_GPa": 8.8, "kinetic_energy_and_motion": "Cl 99%"}, {"frequency_cm-1": 188, "symmetry": "A2u", "allowed_in": "infrared", "gruneisen_parameter": 0.66, "slope_cm-1_per_GPa": 6.0, "kinetic_energy_and_motion": "Cl 63%, Ru 24%"}, {"frequency_cm-1": 190, "symmetry": "B2u", "allowed_in": "neither Raman nor infrared", "gruneisen_parameter": 1.38, "slope_cm-1_per_GPa": 12.6, "kinetic_energy_and_motion": "Cl 78%, K 22%"}, {"frequency_cm-1": 191, "symmetry": "Eg", "allowed_in": "Raman", "gruneisen_parameter": 0.45, "slope_cm-1_per_GPa": 4.1, "kinetic_energy_and_motion": "Cl 90%"}, {"frequency_cm-1": 198, "symmetry": "Eu", "allowed_in": "infrared", "gruneisen_parameter": 0.57, "slope_cm-1_per_GPa": 5.5, "kinetic_energy_and_motion": "Cl 87%"}, {"frequency_cm-1": 269, "symmetry": "A1g", "allowed_in": "Raman", "gruneisen_parameter": 0.4, "slope_cm-1_per_GPa": 5.2, "kinetic_energy_and_motion": "Cl 90%"}, {"frequency_cm-1": 272, "symmetry": "B1u", "allowed_in": "neither Raman nor infrared", "gruneisen_parameter": 0.37, "slope_cm-1_per_GPa": 4.9, "kinetic_energy_and_motion": "Cl 100%; stretches Ru–Cl"}, {"frequency_cm-1": 279, "symmetry": "B2g", "allowed_in": "Raman", "gruneisen_parameter": 0.33, "slope_cm-1_per_GPa": 4.5, "kinetic_energy_and_motion": "Cl 100%; stretches Ru–Cl"}, {"frequency_cm-1": 288, "symmetry": "A2u", "allowed_in": "infrared", "gruneisen_parameter": 0.69, "slope_cm-1_per_GPa": 9.6, "kinetic_energy_and_motion": "Cl 98%; stretches Ru–Cl"}, {"frequency_cm-1": 294, "symmetry": "A1g", "allowed_in": "Raman", "gruneisen_parameter": 0.35, "slope_cm-1_per_GPa": 5.0, "kinetic_energy_and_motion": "Cl 72%, Ru 28%"}, {"frequency_cm-1": 305, "symmetry": "Eg", "allowed_in": "Raman", "gruneisen_parameter": 0.4, "slope_cm-1_per_GPa": 6.0, "kinetic_energy_and_motion": "Cl 58%, Ru 42%; stretches Ru–Cl"}, {"frequency_cm-1": 319, "symmetry": "Eu", "allowed_in": "infrared", "gruneisen_parameter": 0.41, "slope_cm-1_per_GPa": 6.3, "kinetic_energy_and_motion": "Cl 58%, Ru 36%; stretches Ru–Cl"}, {"frequency_cm-1": 326, "symmetry": "A2u", "allowed_in": "infrared", "gruneisen_parameter": 0.49, "slope_cm-1_per_GPa": 7.7, "kinetic_energy_and_motion": "Cl 80%, Ru 20%; stretches Ru–Cl"}, {"frequency_cm-1": 366, "symmetry": "A1g", "allowed_in": "Raman", "gruneisen_parameter": 0.34, "slope_cm-1_per_GPa": 6.0, "kinetic_energy_and_motion": "Ru 56%, Cl 44%; stretches Ru–O symmetrically"}, {"frequency_cm-1": 511, "symmetry": "Eu", "allowed_in": "infrared", "gruneisen_parameter": 0.0, "slope_cm-1_per_GPa": 0.0, "kinetic_energy_and_motion": "O 86%; bends Ru₂O groups"}, {"frequency_cm-1": 955, "symmetry": "A2u", "allowed_in": "infrared", "gruneisen_parameter": 0.2, "slope_cm-1_per_GPa": 9.3, "kinetic_energy_and_motion": "O 93%; stretches Ru–O antisymmetrically"}], "bulk_modulus_GPa": 21, "percent_change_of_axes_for_1_percent_of_volume": {"a": 0.39, "c": 0.22}}, "ground_state": {"method": "r²SCAN+rVV10", "program": "dft", "energy_above_hull_meV_per_atom": 0, "magnetic_order": "none"}, "notes_on_the_results": {"notes": ["A separate calculation of its harmonic spectrum, by frozen waves, found no imaginary mode at its own wavevectors.", "The remaining notes are on the crystal's structure and ground state.", "At its size, the gap in r²SCAN+rVV10 is typically 20 to 40% too narrow, by our tests, and can be under half the real one."]}, "run_times": {"this_property": ["r²SCAN+rVV10 relaxation in a fixed cell, 7 runs (17 atoms, 147 k-points): from 9 s (1 step) to 23 s (5 steps) on 16 vCPUs (AMD EPYC), summing to 94 s.", "r²SCAN+rVV10 finite-difference Γ-point phonons with their ground state, 4 runs (17 atoms): from 3.0 min (147 k-points) to 12 min (392 k-points) on 16 vCPUs (Intel Xeon), summing to 36 min.", "Together these used 10 vCPU-hours."]}}